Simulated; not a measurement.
{"formula": "NaLi2PuBr6", "space_group": "R3", "property": "effective masses", "method": {"name": "r²SCAN+rVV10 without spin–orbit coupling or phonons, as the bare bands' conductivity masses, averaged over each edge's carriers at 300 K", "program": "The DFT code and BoltzTraP2 26.3.1"}, "notes": ["A carrier's mass is the harmonic mean over directions.", "The distance to the next band is the least at one k-point, among the states within 0.1 eV of the edge.", "The masses are averaged over magnetic domains.", "A density-of-states mass is that of one band with both spins which would hold as many carriers.", "The moments are held in their order, which a real crystal may have lost at 300 K. Another order, even of nearly the same energy, can halve or double a heavy mass.", "Values are capped at 50 mₑ. A heavier mass is only rough, and the interpolation's noise can make it far too light.", "In reality an actinide's 5f bands are much changed by spin–orbit coupling and by correlation, which are left out, so the figures for any edge that is made of them are only a rough guide.", "Coordinates of k are in the reciprocal axes of the conventional cell.", "The remaining notes are on the crystal's structure and ground state.", "A partly filled 5f shell has several states in r²SCAN, and a calculation can end in one that is up to 0.1 eV per atom above the lowest, with another gap and another ranking of the magnetic orders.", "r²SCAN puts the filled 5f levels of plutonium too high and the empty ones too low, so the real gap may be much wider than r²SCAN's, as it was by 1.5 to 2 eV in our tests of three dioxides.", "With spin–orbit coupling a gap in r²SCAN+rVV10 is usually too narrow, so it needn't be nearer the real one than the gap without.", "r²SCAN+rVV10 can choose the wrong magnetic order, or give one to a crystal that really has none."], "caution": "Some of these results are doubtful; see the notes after them.", "values": {"electron_mass_mₑ": "over 50", "electron_density_of_states_mass_mₑ": 24, "effective_density_of_conduction_states_at_300_K_per_cm3": 3e+21, "conduction_bottom_at": "zone-boundary point k = (0, 0.5, 1)", "distance_to_the_next_conduction_band_of_its_spin_eV": 0.0, "distance_to_the_conduction_bottom_of_the_other_spin_eV": 1.67, "hole_mass_mₑ": "over 50", "hole_masses_by_direction_mₑ": {"in the ab plane": "over 50", "along c": "over 50"}, "hole_density_of_states_mass_mₑ": 26, "effective_density_of_valence_states_at_300_K_per_cm3": 3.3e+21, "valence_top_at": "zone-boundary point k = (0, 0.5, 1)", "distance_to_the_next_valence_band_of_its_spin_eV": 0.21, "distance_to_the_valence_top_of_the_other_spin_eV": 1.67}, "structure": {"cell": {"a": 7.039, "c": 19.263}, "sites": [["Na", "3a", 0, 0, 0], ["Li", "3a", 0, 0, 0.1957], ["Li", "3a", 0, 0, 0.6996], ["Pu", "3a", 0, 0, 0.5067], ["Br", "9b", 0.0298, 0.3407, 0.7699], ["Br", "9b", 0.0396, 0.7008, 0.2701]], "relaxed_in": "r²SCAN+rVV10", "starting_structure": "a calculated one from the Alexandria database"}, "ground_state": {"method": "r²SCAN+rVV10", "program": "dft", "energy_above_hull_meV_per_atom": 28, "magnetic_order": "ferromagnetic", "kind_of_order_is_decided_in_this_method": false}, "notes_on_the_results": {"notes": ["Electrons, whose edge lies at the zone-boundary point k = (0, 0.5, 1): 130 mₑ in all directions. Their density-of-states mass, that of one band with both spins which would hold as many carriers as all their valleys do, is 24.2 mₑ. At the edge's own wavevector, the next band of its spin lies 0.04 eV higher. Among the states within 0.1 eV of the edge, that vertical distance falls to zero. The other spin's edge lies about 1.67 eV higher.", "The valence band comes within 0.02 eV of its top at the zone-boundary point k = (0, 0.5, 1) too.", "Holes, whose edge lies at the zone-boundary point k = (0, 0.5, 1): 2900 mₑ in the ab plane and 18000 along c, with a harmonic mean of 4100. Their band comes within 0.02 eV of that edge at the zone-boundary point k = (0, 0.5, 1), where the gap counts as direct. Their density-of-states mass, that of one band with both spins which would hold as many carriers as all their valleys do, is 25.7 mₑ. At the edge's own wavevector, the next band of its spin lies 0.21 eV lower. Among the states within 0.1 eV of the edge, that vertical distance is no smaller. The other spin's edge lies about 1.67 eV lower.", "HSE06 puts the conduction bottom at zone-boundary point k = (0.5, 0, 0.5), so the electrons' masses may differ from these.", "HSE06 puts the valence top at Γ, so the holes' masses may differ from these.", "The gap of these bands, 1.11 eV, is well under HSE06's, 3.45, so their edges may be other states than the real ones, or have other shapes.", "The remaining notes are on the crystal's structure and ground state.", "The ground state's moments on plutonium are the spins alone, without the orbital moments that spin–orbit coupling brings. The real moments on plutonium, and their order, may be quite different, or they may vanish.", "The magnetic order is undecided, since the lowest states are too close to rank with confidence.", "A distortion to a lower symmetry shifts atoms by up to 0.03 Å, which is averaged out in the structure that is given."], "on_the_method": {"known_error": "We have no test on magnets or on bands as narrow as its electrons' and holes', whose masses depend strongly on the functional, and whose real carriers often hop as small polarons."}}, "run_times": {"this_property": ["r²SCAN+rVV10 single point with band energies, 5 runs (10 atoms, 168 k-points, spin-polarised): from 3.2 min (bands at 2 k-points) to 5.8 min (bands at 40 k-points) on 16 vCPUs (Intel Xeon), summing to 24 min.", "BoltzTraP2, band interpolation and Boltzmann transport (10 atoms, 6 bands, 112 irreducible k-points): 6 s on 4 vCPUs (AMD EPYC).", "Together these used 6.4 vCPU-hours."]}}